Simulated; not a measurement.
{"material": "amorphous SiO₂/largely crystalline HfO₂ with an oxide layer of 75% Pb and 25% Sc", "family": "dipole layers between amorphous silica and largely crystalline hafnia", "design": {"dopant": "Sc", "codopant": "Pb", "share": 75}, "added_cations_1e14_per_cm2": {"Pb": 5.44, "Sc": 1.81}, "method": "Learned potentials made this structure. NEP89 quenched the two films, and PET-MAD relaxed them, and then, with every mass set to 25 u, melted the middle of the stack at 5000 K, held it at 3200 K for 4.5 ps, cooled it to 1400 K in 9 ps and then to 100 K, and relaxed it. r²SCAN at 500 eV (PAW, Γ point, dipole correction) then relaxed it for up to 12 steps, towards 0.12 eV/Å. Atoms tagged 0 stayed where the potentials put them, and those tagged 2 moved as one body. The undoped stacks' and crystalline oxides' values were calculated beforehand in the DFT code, with the same PAW files. A threshold shift is the vacuum step of a blank, which is the same stack with a layer of HfO₂, less this stack's.", "check_against_measurements": "This method missed its check: for six elements, differences between mean shifts were 0.32 V off, where 0.25 was allowed and predicting no change gives 0.44. That supports a large change's direction, and not its size. The other quantities are unchecked. No measured shift was compared for Pb. Measured with Sc alone, in other stacks: −0.05 V for a whole film of its oxide, with fixed charge taken out (Adachi et al., ECS Transactions 11(4), 157, 2007).", "limits": "There is no silicon channel, gate metal or fixed charge, and the layer was put at the interface by hand. The potentials have no explicit long-range electrostatics. PET-MAD's energies favour large dipoles more than r²SCAN's do, so it probably exaggerates differences between layers. The slab's free faces can set its gap. The melt's height is fixed by an assumed volume for each oxide, which the added thickness mostly repeats.", "note": "This is one small glass. Its step scatters from glass to glass by 0.6 to 1.2 V, depending on the layer, so only the mean of many is a prediction. A state's shares are as the DFT code divides it among the atoms, and another division would give other shares.", "zero_of_the_shifts": "The blank only adds HfO₂ to HfO₂, which should shift nothing, yet its vacuum step lies 0.26 ± 0.05 V from that of the stack with no layer, for an unknown cause. So the zero of these shifts is unsure by about that much, and those from the blank were mostly more negative than the measured ones.", "threshold_shift_of_all_cells_V": {"mean": -0.781, "standard_error": 0.069, "cells": 127, "mean_from_the_stack_with_no_layer": -0.507}, "r2SCAN": {"vacuum_step_hafnia_less_silica_eV": -0.082, "slab_gap_eV": 2.57, "highest_filled_state_shares": {"Si": 0.01, "O": 0.73, "Hf": 0.04, "Pb": 0.23, "Sc": 0.0}, "lowest_empty_state_shares": {"Si": 0.01, "O": 0.31, "Hf": 0.01, "Pb": 0.66, "Sc": 0.0}, "threshold_shift_V": -1.612, "largest_force_left_eV_per_angstrom": 0.138, "dopants": {"Pb": {"effective_coordination_number": 3.35, "oxygen_bond_angstrom": 2.326, "share_of_its_oxygens_on_Si": 0.4, "share_of_its_oxygens_on_Hf": 0.7}, "Sc": {"effective_coordination_number": 5.26, "oxygen_bond_angstrom": 2.087, "share_of_its_oxygens_on_Si": 0.45, "share_of_its_oxygens_on_Hf": 0.64}}, "Si_O_Si_bridges": 43, "oxygens_on_one_Si": 10, "O_O_bonds": 0}, "structure_from_the_learned_potentials": {"cell_angstrom": [10.5, 10.5, 29.0], "elements": "Si O O O O O Si O O O O O Si Si O Si O O O Si O O O Si O Si Si Si O O Si Si O Si Si Si O O O Si Si O Si O O Si O O O O O Si O Si O O O O Si O Si O Si O O O O O O O O O O O O O O O Hf Hf O O O O O Hf Hf Hf Hf O O O O O O O Hf O Hf Hf O Hf O Hf Hf O O O O O Hf O O O O O O Hf O O O Hf O O Hf Hf O Hf O O Hf O Hf Hf O Hf O O O O O O Hf Hf O Pb O O O Pb O O Pb O O Pb O Sc Sc Pb Pb", "tags": "11011111001111111000010010000111011000100000100000101010101000101110011111122212122121211121221121222221222111211212211212111112221221221112221111111111111111111", "positions_angstrom": [[4.271, 4.252, 11.792], [3.705, 4.362, 10.232], [5.498, 1.942, 7.609], [5.463, 8.05, 11.608], [3.354, 4.677, 13.075], [3.379, 4.764, 15.797], [3.515, 5.792, 9.39], [8.753, 1.848, 16.516], [8.62, 5.064, 6.509], [3.021, 6.167, 7.815], [4.836, 2.725, 11.94], [8.643, 4.215, 11.027], [5.123, 9.266, 10.562], [8.438, 2.613, 11.054], [3.687, 1.325, 16.776], [0.998, 7.184, 10.442], [1.41, 0.404, 11.41], [2.45, 4.68, 5.606], [6.457, 4.384, 7.838], [3.416, 8.642, 6.07], [3.221, 0.674, 7.249], [8.498, 5.818, 8.884], [1.993, 8.897, 6.866], [6.089, 3.212, 6.786], [2.153, 6.744, 14.489], [8.752, 9.887, 7.131], [2.376, 6.126, 6.3], [6.188, 8.374, 7.621], [5.011, 3.895, 5.783], [4.221, 1.62, 9.71], [3.37, 5.637, 14.449], [5.459, 1.72, 10.806], [9.232, 0.253, 5.832], [8.733, 5.72, 10.467], [5.888, 6.598, 11.021], [0.744, 7.982, 7.392], [3.233, 3.182, 7.602], [9.786, 8.64, 7.304], [0.832, 7.772, 8.968], [7.53, 5.58, 7.625], [8.826, 3.444, 6.41], [0.48, 1.343, 7.449], [0.002, 1.269, 5.889], [3.533, 9.895, 5.04], [5.014, 6.443, 9.609], [3.462, 3.5, 6.002], [7.404, 2.807, 5.939], [4.726, 8.61, 7.003], [8.807, 0.345, 8.45], [3.287, 2.171, 5.095], [2.587, 9.202, 16.356], [3.953, 1.818, 8.15], [1.21, 8.356, 11.514], [2.821, 0.724, 5.642], [5.518, 5.302, 11.9], [9.991, 2.781, 5.482], [6.943, 2.296, 10.409], [9.069, 2.975, 7.952], [3.87, 10.236, 16.636], [6.768, 6.92, 7.203], [9.789, 1.638, 8.509], [0.836, 6.633, 6.462], [2.324, 9.6, 11.617], [7.237, 9.408, 6.957], [5.685, 0.159, 11.213], [9.74, 1.952, 10.112], [2.382, 6.375, 10.379], [3.229, 7.18, 5.389], [1.272, 0.677, 5.128], [10.178, 6.336, 10.853], [8.71, 1.832, 12.411], [5.966, 8.893, 9.187], [1.02, 5.381, 20.083], [8.929, 5.341, 20.3], [9.029, 1.838, 20.26], [10.057, 5.31, 23.911], [2.0, 5.316, 23.95], [7.568, 3.568, 22.142], [2.334, 2.045, 18.235], [0.852, 0.06, 23.531], [3.739, 6.99, 18.355], [10.095, 3.56, 21.954], [2.001, 8.809, 23.951], [4.878, 9.712, 15.485], [4.802, 5.322, 23.892], [0.034, 0.105, 19.882], [3.433, 8.814, 22.416], [10.331, 3.686, 19.898], [2.511, 5.37, 18.652], [3.673, 8.776, 20.313], [4.803, 1.821, 23.894], [1.604, 0.052, 18.412], [10.094, 7.062, 21.954], [4.843, 7.066, 21.934], [1.059, 1.919, 16.529], [6.485, 3.453, 18.258], [8.685, 5.318, 22.438], [8.995, 7.001, 18.233], [8.685, 1.818, 22.438], [0.853, 7.062, 23.533], [7.57, 7.07, 22.143], [6.093, 0.07, 23.526], [4.802, 8.819, 23.89], [2.468, 8.664, 18.622], [0.854, 3.561, 23.533], [2.314, 0.062, 22.132], [4.842, 3.565, 21.938], [6.276, 1.794, 20.126], [6.278, 8.901, 20.054], [6.496, 7.189, 18.301], [6.095, 3.569, 23.525], [0.976, 8.727, 20.024], [9.344, 10.375, 18.309], [7.242, 5.319, 23.955], [0.996, 1.981, 19.854], [2.317, 3.565, 22.136], [10.058, 8.818, 23.91], [7.746, 8.82, 18.501], [3.674, 5.273, 20.306], [2.004, 1.811, 23.95], [6.167, 5.31, 19.951], [6.095, 7.069, 23.523], [1.222, 7.001, 18.067], [3.747, 3.677, 18.253], [5.14, 7.135, 19.829], [7.535, 5.392, 18.424], [3.711, 1.718, 20.012], [3.434, 1.814, 22.419], [7.245, 1.821, 23.96], [7.566, 0.071, 22.144], [5.121, 3.482, 19.821], [7.242, 8.821, 23.956], [3.433, 5.317, 22.418], [5.216, 0.103, 19.811], [2.314, 7.065, 22.131], [8.684, 8.82, 22.437], [8.947, 8.753, 20.27], [9.062, 3.788, 18.289], [4.239, 9.781, 18.155], [4.841, 0.068, 21.937], [10.062, 1.811, 23.907], [10.093, 0.058, 21.951], [10.258, 7.054, 19.807], [10.133, 3.323, 16.618], [3.499, 9.375, 10.455], [5.224, 3.524, 16.197], [7.8, 8.817, 16.368], [6.951, 5.286, 16.461], [2.987, 9.477, 13.069], [9.779, 10.471, 11.607], [6.698, 0.181, 18.131], [7.511, 6.63, 11.036], [0.231, 6.922, 15.802], [4.645, 6.713, 14.443], [10.187, 4.886, 15.512], [10.428, 0.031, 16.327], [1.141, 3.841, 18.093], [3.462, 8.411, 14.572], [7.794, 1.857, 18.619], [7.001, 0.227, 15.629], [6.965, 6.934, 15.069]]}, "structure_after_r2SCAN": {"cell_angstrom": [10.5, 10.5, 29.0], "elements": "Si O O O O O Si O O O O O Si Si O Si O O O Si O O O Si O Si Si Si O O Si Si O Si Si Si O O O Si Si O Si O O Si O O O O O Si O Si O O O O Si O Si O Si O O O O O O O O O O O O O O O Hf Hf O O O O O Hf Hf Hf Hf O O O O O O O Hf O Hf Hf O Hf O Hf Hf O O O O O Hf O O O O O O Hf O O O Hf O O Hf Hf O Hf O O Hf O Hf Hf O Hf O O O O O O Hf Hf O Pb O O O Pb O O Pb O O Pb O Sc Sc Pb Pb", "tags": "11011111001111111000010010000111011000100000100000101010101000101110011111122212122121211121221121222221222111211212211212111112221221221112221111111111111111111", "positions_angstrom": [[4.306, 4.108, 11.686], [3.722, 4.272, 10.137], [5.498, 1.942, 7.609], [5.327, 7.968, 11.602], [3.386, 4.423, 12.966], [3.312, 4.733, 15.652], [3.484, 5.732, 9.373], [9.16, 1.44, 15.83], [8.62, 5.064, 6.509], [3.021, 6.167, 7.815], [4.927, 2.617, 11.868], [8.579, 4.215, 10.996], [5.097, 9.192, 10.503], [8.452, 2.601, 11.006], [4.12, 1.003, 16.124], [0.984, 7.138, 10.433], [1.404, 0.396, 11.074], [2.45, 4.68, 5.606], [6.457, 4.384, 7.838], [3.416, 8.642, 6.07], [3.221, 0.674, 7.249], [8.502, 5.824, 8.877], [1.993, 8.897, 6.866], [6.089, 3.212, 6.786], [2.332, 6.667, 13.97], [8.752, 9.887, 7.131], [2.376, 6.126, 6.3], [6.188, 8.374, 7.621], [5.011, 3.895, 5.783], [4.243, 1.544, 9.689], [3.429, 5.494, 14.245], [5.519, 1.615, 10.74], [9.232, 0.253, 5.832], [8.696, 5.728, 10.464], [5.838, 6.537, 10.986], [0.744, 7.982, 7.392], [3.233, 3.182, 7.602], [9.786, 8.64, 7.304], [0.825, 7.708, 8.952], [7.53, 5.58, 7.625], [8.826, 3.444, 6.41], [0.48, 1.343, 7.449], [0.002, 1.269, 5.889], [3.533, 9.895, 5.04], [4.963, 6.42, 9.583], [3.462, 3.5, 6.002], [7.404, 2.807, 5.939], [4.726, 8.61, 7.003], [8.807, 0.345, 8.45], [3.287, 2.171, 5.095], [2.974, 8.916, 15.724], [3.953, 1.818, 8.15], [1.246, 8.362, 11.428], [2.821, 0.724, 5.642], [5.54, 5.179, 11.783], [9.991, 2.781, 5.482], [6.994, 2.192, 10.322], [9.069, 2.975, 7.952], [4.28, 9.918, 15.987], [6.768, 6.92, 7.203], [9.789, 1.638, 8.509], [0.836, 6.633, 6.462], [2.344, 9.628, 11.371], [7.237, 9.408, 6.957], [5.702, 0.056, 11.158], [9.763, 1.971, 10.098], [2.325, 6.252, 10.374], [3.229, 7.18, 5.389], [1.272, 0.677, 5.128], [10.132, 6.352, 10.877], [8.715, 1.851, 12.376], [6.022, 8.808, 9.197], [1.395, 4.996, 19.33], [9.306, 4.938, 19.592], [9.406, 1.392, 19.533], [10.43, 4.896, 23.204], [2.373, 4.902, 23.243], [7.941, 3.154, 21.435], [2.705, 1.651, 17.585], [1.225, -0.353, 22.823], [4.13, 6.637, 17.654], [10.467, 3.146, 21.246], [2.374, 8.396, 23.243], [5.261, 9.376, 14.819], [5.175, 4.908, 23.184], [0.414, -0.296, 19.183], [3.805, 8.401, 21.708], [10.726, 3.302, 19.2], [2.898, 5.0, 17.828], [4.065, 8.376, 19.616], [5.176, 1.408, 23.186], [2.001, -0.32, 17.762], [10.467, 6.648, 21.247], [5.216, 6.653, 21.226], [1.458, 1.514, 15.84], [6.818, 3.04, 17.505], [9.058, 4.904, 21.731], [9.393, 6.577, 17.525], [9.058, 1.404, 21.73], [1.225, 6.649, 22.825], [7.943, 6.656, 21.435], [6.466, -0.344, 22.818], [5.175, 8.405, 23.182], [2.854, 8.296, 17.944], [1.227, 3.148, 22.825], [2.687, -0.352, 21.425], [5.215, 3.151, 21.23], [6.669, 1.418, 19.429], [6.66, 8.508, 19.358], [6.89, 6.781, 17.629], [6.468, 3.155, 22.818], [1.368, 8.336, 19.354], [9.799, 9.876, 17.555], [7.615, 4.906, 23.248], [1.375, 1.588, 19.198], [2.69, 3.151, 21.428], [10.43, 8.404, 23.202], [8.127, 8.423, 17.831], [4.056, 4.883, 19.561], [2.377, 1.397, 23.242], [6.56, 4.888, 19.254], [6.468, 6.656, 22.815], [1.586, 6.671, 17.367], [4.127, 3.263, 17.583], [5.507, 6.727, 19.135], [7.93, 4.989, 17.759], [4.096, 1.315, 19.338], [3.806, 1.401, 21.711], [7.618, 1.407, 23.253], [7.939, -0.343, 21.436], [5.484, 3.092, 19.138], [7.615, 8.407, 23.248], [3.806, 4.903, 21.71], [5.616, -0.282, 19.141], [2.687, 6.651, 21.423], [9.057, 8.407, 21.729], [9.327, 8.349, 19.566], [9.422, 3.369, 17.598], [4.646, 9.426, 17.487], [5.214, -0.346, 21.229], [10.435, 1.398, 23.199], [10.466, -0.356, 21.244], [10.667, 6.661, 19.118], [10.53, 2.941, 15.936], [3.503, 9.308, 10.204], [5.503, 3.297, 15.608], [8.142, 8.396, 15.695], [7.321, 4.909, 15.795], [3.104, 9.604, 12.763], [9.845, 10.5, 11.691], [7.123, -0.21, 17.438], [7.457, 6.646, 10.997], [0.335, 6.644, 15.307], [4.804, 6.401, 14.203], [10.546, 4.553, 14.91], [10.84, -0.347, 15.584], [1.495, 3.411, 17.42], [3.759, 8.198, 13.949], [8.166, 1.494, 17.921], [7.399, -0.141, 15.011], [7.189, 6.614, 14.496]]}, "run_times": ["melt and quench of 2 cells with the learned potential PET-MAD, 64 runs (161 atoms): 2,574 to 8,389 s each on 4 vCPUs (AMD EPYC, Intel Xeon).", "r²SCAN relaxation, 128 runs (161 atoms): 114 to 1,259 s each on 16 vCPUs (AMD EPYC, Intel Xeon).", "HSE06 single point, 4 runs (161 atoms): 429 to 962 s each on 16 vCPUs (AMD EPYC, Intel Xeon)."]}